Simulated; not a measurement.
{"step": "Ru(Me-amd)2* + H* → Ru(Me-amd)* + HMe-amd*", "abbreviations": {"HMe-amd": "N,N'-dimethylacetamidine, C4H10N2", "Me-amd": "N,N'-dimethylacetamidinate, C4H9N2"}, "face": "CsCl-type RuSi(110)", "about": "Part of a network of reactions for the thermal atomic layer deposition of RuSi on itself. The slab was cut from the crystal at rev-vdW-DF2's lattice (a = 2.931 Å), and is 6.3 Å thick, with its lowest 50% of atoms held and Ru and Si outermost. In rev-vdW-DF2 it had the lowest surface energy of 8 endings of 5 low-index faces that aren't polar, each in its smallest cell, at chemical potentials midway between those of the film's equilibria with its two neighbouring solids. In rev-vdW-DF2's tests of this slab with Cl, CO and an adatom, a finer k-mesh than the energies' moved an energy of adsorption by up to 0.03 eV (1.5%), a wider cell (where the site was the same) by 0.02 eV (1.1%), and more held layers by 0.04 eV (2.2%), where the percentages are of those energies' mean size. The film is taken to be this form of the crystal, though it may grow in another, or be amorphous.", "method": "Plane-wave PAW DFT in our DFT code. rev-vdW-DF2 made the structures and vibrations, from starts that learned potentials proposed, and r²SCAN+rVV10, optB88-vdW and RPBE are single points on those structures. optB88-vdW is close kin to rev-vdW-DF2, so their agreement shows little, and RPBE has no dispersion, so it binds large fragments too weakly. A star marks what is adsorbed. Each fragment is alone in its cell on a clean face, where a film that grows is crowded and rough. Energies are electronic, with no zero-point energy unless they say so. The slab is Ru56Si56, with its lowest 56 atoms held, in a cell of 1.70 nm² by 25 Å, with a dipole correction. Its k-mesh is 2×2 shifted for structures and 3×3 for energies, which are extrapolated from a Gaussian smearing of 0.2 eV. Each energy had a search for lower electronic states. rev-vdW-DF2's also tested for a magnet, and the other methods have spin only where it found one. Wavenumbers are with the slab held still, so by the reduced mass the stretch of a bond to one of its atoms is too low, by up to about half where that atom is much the lighter. Reactants and products are each at their lowest found, and apart, from runs that aren't among those timed here. Atoms count as bonded within 1.22 times the sum of their covalent radii plus 0.1 Å, and hollows of different stacking aren't told apart.", "search": "The learned potential PET-MAD began 32 scans, and refined the lowest. Another learned potential climbed from 32 copies of the lowest tops. A second search began from a low pose of Ru(Me-amd)2* that DFT had relaxed. DFT tried 2 of the lowest paths, and a lower one may exist. Moves between sites and conformers are taken to be faster than the step. One calculator jumped between all these structures, which is the likely cause of any warning on its trajectory's energy.", "known_errors": ["Against 15 barriers of small molecules on Ru, Rh, Ir and NiAl, derived from measurements (three are those of functionals that match molecular beams, one of them RPBE), the mean absolute error was 0.41 eV (46% of the mean size) in rev-vdW-DF2, 0.50 (55%) in r²SCAN+rVV10, 0.35 (39%) in optB88-vdW and 0.16 (18%) in RPBE. On average rev-vdW-DF2 put the 7 from the gas 0.56 eV (77%) too low, the 5 splittings on the surface 0.29 eV (31%) too low and the 3 recombinations 0.28 eV (22%) too high. In rev-vdW-DF2, 29 differences between them of over 0.2 eV (0.87 on average) were 58% off, and 86% had the right sign. So rev-vdW-DF2 missed our pass mark (0.2 eV and 25%, with differences under 50% off and 85% right in sign). RPBE met it. Trends between faces are barely tested. No measured case had a halogen, a precursor or a large ligand, or was on Mo or a silicide.", "In all 26 whole reactions that were checked against tabulated enthalpies (of metal halides, carbonyls and RuO₄), all four methods put the way from the gaseous precursor to the film too far uphill, by a mean 1.6 to 1.9 eV a molecule (47% to 57% of the mean size). Their spread doesn't show this error, and how it's shared among the steps is unknown.", "A random 162 steps were searched again on PET-MAD alone, about three times as hard and from another seed. In rev-vdW-DF2 its top was over 0.1 eV lower (about 14% of a typical barrier) in 24, and that much higher in 11. Only 10 of the lower ones were converged saddles that lead to the products, and those were at most 0.5 eV lower.", "As a test of the program alone, VASP made r²SCAN+rVV10 single points on the same structures for 1099 steps of smaller fragments without spin. Its barriers differed from our DFT code's by a mean 0.004 eV (0.6% of their mean size), and by at most 0.03."], "outcome": "The top is a saddle that was converged on DFT's forces, with a negative curvature along its mode. DFT relaxations from its two sides gave the structures before and after it. Those could stop at 0.05 eV/Å, so either may be a shelf and no true minimum. It's the highest point of a path of several stages, not all of which DFT followed. The reactants are still whole on both sides of this saddle, so it only changes how they're bound. A further search went on from there towards the products, and its top lies 0.19 eV lower in rev-vdW-DF2, though that is no converged saddle.", "top_above_the_reactants_eV": {"r²SCAN+rVV10": 2.21, "optB88-vdW": 2.11, "RPBE": 2.18}, "reaction_energy_eV": {"rev-vdW-DF2": 1.04, "r²SCAN+rVV10": 1.06, "optB88-vdW": 0.99, "RPBE": 0.02, "range": "1.04 eV, 134% of their mean size (0.07 eV without RPBE)", "signs": "too near zero to tell"}, "rates": {"about": "By transition-state theory, at kT/h over the highest in free energy of the top and the two sides, with no tunnelling, diffusion or count of equivalent paths. Where two fragments meet, a constant is per site, and is to be multiplied by both coverages. The adsorbate's atoms vibrate harmonically on a rigid slab, with imaginary modes and those under 50 cm⁻¹ raised to that, which understates the entropy of what is loosely bound.", "°C": [200, 300, 400], "forward": {"rev-vdW-DF2_zero_point_change_to_the_top_eV": -0.01, "rev-vdW-DF2_prefactor_over_the_top_at_300_°C_per_s": "2.2e+12", "log10_rate_constant_per_s": {"rev-vdW-DF2": [-9.5, -5.7, -3.0], "r²SCAN+rVV10": [-11.1, -7.0, -4.1], "optB88-vdW": [-10.0, -6.1, -3.4], "RPBE": [-10.7, -6.7, -3.9], "range": [1.6, 1.3, 1.1], "range_without_RPBE": [1.6, 1.3, 1.1]}}, "backward": {"rev-vdW-DF2_zero_point_change_to_the_top_eV": -0.09, "rev-vdW-DF2_prefactor_over_the_top_at_300_°C_per_s": "7.1e+09", "log10_rate_constant_per_s": {"rev-vdW-DF2": [0.0, 1.6, 2.8], "r²SCAN+rVV10": [-1.4, 0.5, 1.9], "optB88-vdW": [-1.1, 0.8, 2.1], "RPBE": [-12.1, -8.3, -5.7], "range": [12.1, 9.9, 8.5], "range_without_RPBE": [1.4, 1.1, 0.9]}}}, "in_rev-vdW-DF2": {"apart": {"Ru(Me-amd)2*": "Ru to 2 Ru and 2 Si; N to 1 Ru (×4)", "H*": "H to 1 Ru", "Ru(Me-amd)*": "Ru to 2 Ru and 2 Si", "HMe-amd*": "N to 1 Ru"}, "along_the_path": {"before": {"eV_against_the_top_on_the_structures_mesh": -1.21, "parting_Ru1–N21_Å": 2.14, "forming_N21–H32_Å": 2.58, "bonded": "Ru to 2 Ru and 2 Si; N to 1 Ru (×4); C to 1 Ru; H to 1 Si"}, "top": {"eV_against_the_top_on_the_structures_mesh": 0.0, "parting_Ru1–N21_Å": 2.19, "forming_N21–H32_Å": 2.5, "bonded": "Ru to 2 Ru and 2 Si; N to 1 Ru and 1 Si; C to 1 Ru; N to 1 Ru (×3); H to 1 Si"}, "after": {"eV_against_the_top_on_the_structures_mesh": -1.15, "parting_Ru1–N21_Å": 2.13, "forming_N21–H32_Å": 2.97, "bonded": "Ru to 2 Ru and 2 Si; N to 1 Ru and 1 Si; C to 1 Ru; N to 1 Ru (×2)"}}, "at_the_top": {"bonds_to_the_slab_Å": {"Ru1–Si(s)": [2.37, 2.44], "Ru1–Ru(s)": [2.63, 3.09], "N6–Si(s)": [2.13], "N6–Ru(s)": [2.21], "C7–Ru(s)": [2.24], "N12–Ru(s)": [2.44], "N21–Ru(s)": [2.23], "N27–Ru(s)": [2.15], "H32–Si(s)": [1.79]}, "own_bonds_Å": {"C2–N6": 1.48, "N6–C7": 1.47, "C7–C8": 1.51, "Ru1–N12": 2.21, "C7–N12": 1.38, "N12–C13": 1.46, "Ru1–N21": 2.19, "C17–N21": 1.48, "N21–C22": 1.4, "C22–C23": 1.51, "C22–N27": 1.32, "N27–C28": 1.47, "Ru1–H32": 1.65}, "bader_charge_e": -1.35, "bader_charges_e": {"Ru1": 0.15, "C2": 0.3, "N6": -1.14, "C7": 0.61, "C8": 0.02, "N12": -1.05, "C13": 0.32, "C17": 0.3, "N21": -1.01, "C22": 0.94, "C23": 0.02, "N27": -1.08, "C28": 0.31}, "work_function_eV": {"clean": 5.13, "with_it": 3.7}, "d_band_centre_of_the_bonded_atoms_when_clean_eV": -1.32, "largest_move_of_a_slab_atom_Å": 0.19, "wavenumbers_cm-1": "278i 48 77 100 102 113 123 128 146 151 170 175 177 191 206 216 224 233 240 249 258 275 283 286 318 365 375 391 449 469 516 522 551 564 609 688 730 785 886 948 970 993 993 1007 1008 1057 1069 1070 1076 1081 1085 1087 1097 1121 1125 1171 1253 1307 1347 1350 1373 1379 1387 1391 1405 1410 1412 1417 1423 1423 1427 1431 1433 1447 1450 1462 1489 1776 2889 2892 2901 2902 2911 2944 2956 2958 2966 2975 2980 2995 3003 3015 3021 3025 3036 3066", "structure_Å": "Ru1 0.00 0.00 1.76; C2 -1.91 2.37 2.90; H3 -2.16 3.38 3.26; H4 -2.84 1.88 2.58; H5 -1.48 1.77 3.72; N6 -0.98 2.41 1.75; C7 0.39 2.85 2.06; C8 0.53 4.01 3.01; H9 0.32 3.69 4.05; H10 -0.18 4.81 2.74; H11 1.54 4.44 2.98; N12 1.26 1.78 2.13; C13 2.48 1.89 2.92; H14 2.98 2.86 2.81; H15 2.23 1.72 3.99; H16 3.18 1.11 2.60; C17 2.22 -1.74 2.90; H18 2.09 -1.23 3.86; H19 2.72 -2.71 3.07; H20 2.90 -1.13 2.28; N21 0.96 -1.93 2.15; C22 0.02 -2.74 2.79; C23 -0.03 -2.71 4.30; H24 0.47 -3.59 4.74; H25 -1.07 -2.70 4.65; H26 0.46 -1.81 4.69; N27 -0.81 -3.53 2.12; C28 -1.79 -4.27 2.92; H29 -2.29 -5.01 2.29; H30 -2.57 -3.59 3.32; H31 -1.32 -4.80 3.76; H32 -1.33 -0.98 1.80; Si(s) 1.36 0.38 -0.15; Si(s) -1.24 -1.21 0.03; Ru(s) -1.13 1.37 -0.19; Ru(s) 1.30 -2.16 -0.04; Si(s) -1.23 3.81 0.16; Ru(s) 1.24 2.94 -0.01; Ru(s) -1.09 -3.71 0.00"}}, "notes": ["Whatever has over nine atoms other than H is in a wider cell than the rest. Each energy is taken against its own cell's clean slab."], "run_times": ["a search for a fragment's poses with the learned potential PET-MAD (143 atoms): 1,107 s on 16 vCPUs (AMD EPYC).", "a search for a step's saddles with the learned potential PET-MAD, 3 runs (144 atoms): 3,118 to 4,498 s each on 16 vCPUs (AMD EPYC, Intel Xeon).", "rev-vdW-DF2 search for a saddle and its ends in our DFT code, with the learned potential PET-MAD choosing the steps, 3 runs (144 atoms): 2,544 to 8,854 s each on 16 vCPUs (AMD EPYC, Intel Xeon).", "rev-vdW-DF2 relaxation of a slab in our DFT code (112 atoms): 51 s on 16 vCPUs (AMD EPYC).", "rev-vdW-DF2 single point on a slab in our DFT code, with a search for lower electronic states, 3 runs (112 to 144 atoms): 32 to 483 s each on 16 vCPUs (AMD EPYC).", "r²SCAN+rVV10 single point on a slab in our DFT code, with a search for lower electronic states, 2 runs (112 to 144 atoms): 232 to 250 s each on 16 vCPUs (AMD EPYC).", "optB88-vdW single point on a slab in our DFT code, with a search for lower electronic states, 2 runs (112 to 144 atoms): 64 to 116 s each on 16 vCPUs (AMD EPYC, Intel Xeon).", "RPBE single point on a slab in our DFT code, with a search for lower electronic states, 2 runs (112 to 144 atoms): 51 to 165 s each on 16 vCPUs (AMD EPYC, Intel Xeon).", "searches for saddles and their ends with a learned potential, and not DFT (144 atoms): 30 s on one shared H100.", "rev-vdW-DF2 relaxation of a held top in our DFT code, with the learned potential PET-MAD choosing the steps (144 atoms): 114 s on 16 vCPUs (AMD EPYC).", "rev-vdW-DF2 force constants of an adsorbate by finite differences in our DFT code, 6 runs (144 atoms): 1,020 to 3,232 s each on 16 vCPUs (Intel Xeon)."]}